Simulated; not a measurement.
{"formula": "Zr2Ni", "space_group": "I4/mcm", "property": "an error bar on a formation energy", "method": {"name": "BEEF-vdW's ensemble, starting from the crystal as relaxed in r²SCAN", "program": "VASP 6.6.1", "settings": {"compare": "elements"}, "run_in": "BEEF-vdW", "as_run": ["Energies in BEEF-vdW, by VASP. Each spread is one standard deviation over its ensemble of functionals, with the structures and densities held.", "The crystal was relaxed again in BEEF-vdW, without spin, as its ground state had no moments, and its volume grew by 1.8%."], "by_quantity": ["formation energy: BEEF-vdW, with its ensemble's spread"], "in_general": "The crystal, its elements and competing phases are relaxed in BEEF-vdW, a trained functional with an ensemble of variants (Wellendorff et al., 2012). Of our 124 nonmagnetic compounds, 65% had a measured enthalpy within one spread. BEEF-vdW's formation enthalpies were 0.18 eV per atom too shallow for insulators, 0.12 for carbides, nitrides and borides, and about right for intermetallics. The spread misses errors that all variants share, as in NiO. VASP gives the energies, their parts, forces and stresses, and ASE makes the ensemble's members from the parts. Our own scripts step the structures to their minima, take differences between phases, and work out the members' spread and shares."}, "notes": ["Energies in BEEF-vdW, by VASP. Each spread is one standard deviation over its ensemble of functionals, with the structures and densities held.", "It wasn't set against any competing phase."], "structure": {"cell": {"a": 6.472, "c": 5.245}, "sites": [["Zr", "8h", 0.1644, 0.6644, 0], ["Ni", "4a", 0, 0, 0.25]], "relaxed_in": "r²SCAN", "starting_structure": "a measured one from the Crystallography Open Database"}, "values": {"formation_energy_in_BEEF-vdW_in_eV_per_atom": -0.332, "spread_of_the_formation_energy_over_BEEF-vdW's_ensemble_in_eV_per_atom": 0.039}, "notes_on_the_results": {"notes": ["The crystal was relaxed again in BEEF-vdW, without spin, as its ground state had no moments, and its volume grew by 1.8%.", "Formation energy: −0.332 eV per atom, with a spread of 0.039, from hcp Zr (space group P6_3/mmc) and ferromagnetic fcc Ni (space group Fm-3m)."], "on_the_method": {"uncertainty_of_the_calculation": {"formation energy": "0.04 eV per atom"}}}, "run_times": {"this_calculation": ["VASP, BEEF-vdW single point, 2 runs (6 atoms): 33 s (45 k-points, light settings) and 2.0 min (8×8×8 k-mesh) on 16 vCPUs (AMD EPYC).", "The learned potential PET-OMat, finite-difference Hessian to precondition DFT's relaxation (6 atoms): 7 s on 4 vCPUs (AMD EPYC).", "VASP, BEEF-vdW relaxation (6 atoms, 192 k-points, 4 steps): 5.3 min on 16 vCPUs (AMD EPYC).", "VASP, BEEF-vdW single point with its error ensemble, 3 runs: from 27 s (2 atoms, 3,179 k-points) to 2.0 min (6 atoms, 8×8×8 k-mesh) on 16 vCPUs (AMD EPYC), summing to 3.1 min.", "Together these used 2.9 vCPU-hours."]}}